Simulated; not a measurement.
{"formula": "Ta5Tc4Os", "space_group": "P4/mmm", "property": "Mössbauer parameters", "of": {"nucleus": "189Os"}, "method": {"name": "r²SCAN", "program": "dft", "known_error": "These runs use's own PAW data, which differ from the ground state's."}, "notes": ["The parameters are for atoms at rest. Velocities are for the γ ray of 36.2 keV. The coupling is eQVzz, for the ground level's tabulated quadrupole moment Q of +860 mb (Stone, IAEA, INDC(NDS)-0833, 2021).", "The isomer shift is against a source of ¹⁸⁹Ir, from the density at the nucleus by a straight line that is fitted to the measured shifts of 5 sites. So few sites, none of them in an alloy, make the known error itself unsure, and three of them are complex ions, which we calculated in salts of our own choice. We haven't compared this nucleus's calculated couplings with measured ones.", "Spin–orbit coupling is left out, which can move the gradients at and beside Ta and Os. In our tests it moved some heavy elements' by next to nothing, and Bi's in Bi₂Se₃ by over half."], "structure": {"cell": {"a": 3.169, "c": 15.87}, "sites": [["Ta", "1a", 0, 0, 0], ["Ta", "2g", 0, 0, 0.1991], ["Ta", "2g", 0, 0, 0.3972], ["Tc", "2h", 0.5, 0.5, 0.1001], ["Tc", "2h", 0.5, 0.5, 0.3007], ["Os", "1d", 0.5, 0.5, 0.5]], "relaxed_in": "r²SCAN", "starting_structure": "a calculated one from the Open Quantum Materials Database"}, "values": {"sites": {"Os": {"isomer_shift_mm_per_s": -0.77, "quadrupole_coupling_mm_per_s": -11.09, "Vzz_1e21_V_per_m2": -15.6, "asymmetry": 0, "Vzz_axis": "along c"}}}, "ground_state": {"method": "r²SCAN", "program": "dft", "energy_above_hull_meV_per_atom": 17, "magnetic_order": "none"}, "notes_on_the_results": {"notes": ["By Löwdin's projections in the DFT code, Os's d orbitals hold 7.00 electrons, and dxy + dx²−y² − (dxz + dyz)/2 − dz² is −0.02, with z along the axis of Vzz. These counts move charge from anions to cations, so they compare only between sites with like neighbours, and to about 0.03 electron. A positive imbalance makes Vzz more positive, but uneven p orbitals, which aren't counted, often outweigh it."]}, "run_times": {"this_property": ["r²SCAN single point with electric field gradients (10 atoms, 2,592 k-points): 1.9 min on 4 vCPUs (Intel Xeon).", "r²SCAN single point with electric field gradients on a coarser k-mesh as a check (10 atoms, 1,176 k-points): 89 s on 4 vCPUs (Intel Xeon).", "r²SCAN single point (10 atoms, 576 k-points): 46 s on 4 vCPUs (Intel Xeon).", "Together these used 17 vCPU-minutes."]}}